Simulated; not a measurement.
{"formula": "Ti10Si3As3", "space_group": "P-62m", "property": "plasma frequency and Fermi velocity", "method": {"name": "r²SCAN", "program": "The DFT code and BoltzTraP2 26.3.1", "known_error": "In our tests on 28 metals, its plasma frequencies missed the measured ones by 13% in the median and were mostly too high, most of all in the magnets Fe and FeSn, at 1.7 and 2.6 times the measured."}, "notes": ["BoltzTraP2 interpolated the bands from 84 irreducible k-points. The sums over the Fermi surface are at 300 K, without spin–orbit coupling. The plasma frequency is Drude's, unscreened. All electrons are taken to have one mean free path λ, which isn't calculated. Correlations that make electrons heavier are left out."], "values": {"plasma_frequency_eV": 2.37, "rms_fermi_velocity_1e5_m_per_s": 2.3, "resistivity_times_mean_free_path_1e-16_ohm_m2": 21.9, "lowest_plasma_frequency_eV": 1.54, "highest_plasma_frequency_eV": 3.49, "resistivity_times_mean_free_path_along_best_axis_1e-16_ohm_m2": 11.3, "resistivity_times_mean_free_path_along_worst_axis_1e-16_ohm_m2": 41.3}, "structure": {"cell": {"a": 7.476, "c": 5.133}, "sites": [["Ti", "3f", 0.2544, 0, 0], ["Ti", "3g", 0.7485, 0, 0.5], ["Ti", "4h", "1/3", "2/3", 0.2463], ["Si", "3f", 0.6143, 0, 0], ["As", "3g", 0.39, 0, 0.5]], "relaxed_in": "r²SCAN", "starting_structure": "a calculated one from the Alexandria database"}, "ground_state": {"method": "r²SCAN", "program": "dft", "energy_above_hull_meV_per_atom": 15, "magnetic_order": "none"}, "notes_on_the_results": {"notes": ["The plasma frequency is 1.54 eV in the ab plane and 3.49 along c, with a root mean square of 2.37. On their own k-mesh, these sums have 0.63 states per eV and atom at the Fermi level.", "The resistivity times λ is 41.3 × 10⁻¹⁶ Ω m² in the ab plane and 11.3 along c, with a harmonic mean of 21.9."]}, "run_times": {"this_property": ["r²SCAN single point with band energies, 3 runs (16 atoms, 216 k-points): from 14 s (bands at 40 k-points) to 52 s (bands at 320 k-points) on 16 vCPUs (AMD EPYC), summing to 86 s.", "BoltzTraP2, band interpolation and Boltzmann transport, 2 runs (16 atoms, 9 bands): 4 s (40 irreducible k-points) and 5 s (84 irreducible k-points) on 4 vCPUs (Intel Xeon).", "Together these used 24 vCPU-minutes."]}}